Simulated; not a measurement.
{"formula": "BiMgVO5", "space_group": "P2_1/c", "property": "lattice thermal conductivity", "of": {"temperature_K": 600}, "method": {"name": "the phonons' Boltzmann equation with three-phonon, four-phonon and isotope scattering, and wave-like tunnelling between branches, on forces from r²SCAN", "program": "The DFT code, phono3py 4.13 and FourPhonon 1.3, with our own scripts for the force constants", "known_error": "In our test of r²SCAN near 300 K on 7 crystals with such strongly damped phonons, it was typically a factor of 1.4 from the measured value, and mostly too low."}, "notes": ["The crystal is taken as perfectly ordered, and any mixing of its elements on one kind of site, as in a solid solution, would usually lower the conductivity, and greatly if their masses differ widely.", "The conductivity is a mean over directions, for the perfect lattice as it is at 0 K, whether or not that survives to this temperature.", "The force constants were fitted to the forces in 70 randomly displaced supercells, with Born charges found by perturbation theory with r²SCAN.", "The strongest bonds set the cubic forces' share, which says little of a loosely held atom.", "The carriers' medians are weighted by the heat that each mode carries, and that of the free path needn't be the product of the other two. These medians follow whichever modes still carry the heat, so more scattering can raise them.", "Branches are counted from the lowest at each wavevector.", "The phonons' mesh has 135 wavevectors, and a listed mode's share of the heat is that of all its equivalent wavevectors together. The modes nearest Γ also stand for the longer waves that the mesh misses, so their shares, and those of the lowest frequencies, depend on the mesh.", "Tunnelling between branches is in the conductivity, and is left out of the shares of the heat and of the medians.", "Wavevectors q are in the reciprocal axes of the conventional cell.", "The vibrations are calculated without spin–orbit coupling, which can shift them with such heavy atoms.", "The remaining notes are on the crystal's structure and ground state.", "With spin–orbit coupling a gap in r²SCAN is usually too narrow, so it needn't be nearer the real one than the gap without."], "caution": "Some of these results are doubtful; see the notes after them.", "structure": {"cell": {"a": 5.31, "b": 11.605, "c": 7.847, "beta": 113.03}, "sites": [["Bi", "4e", 0.0656, 0.0947, 0.1796], ["Mg", "4e", 0.4491, 0.079, 0.8236], ["V", "4e", 0.1897, 0.6492, 0.9732], ["O", "4e", 0.1493, 0.1729, 0.6311], ["O", "4e", 0.2373, 0.0261, 0.9837], ["O", "4e", 0.2569, 0.5731, 0.1741], ["O", "4e", 0.2958, 0.5699, 0.8261], ["O", "4e", 0.3261, 0.7145, 0.5155]], "relaxed_in": "r²SCAN", "starting_structure": "a calculated one from the Materials Project"}, "values": {"conductivity_W_per_m_K": 1.7, "conductivity_by_axis_W_per_m_K": {"a": 1.8, "b": 1.6, "c": 1.8}, "principal_conductivities_W_per_m_K": [1.6, 1.6, 1.9], "isotopically_pure_conductivity_W_per_m_K": 1.7, "conductivity_in_100_nm_grains_W_per_m_K": 1.4, "conductivity_by_axis_within_one_100_nm_grain_W_per_m_K": {"a": 1.4, "b": 1.4, "c": 1.5}, "frequency_below_which_heat_is_carried_in_100_nm_grains_cm-1": {"50%": 46, "90%": 316}, "percent_of_heat_by_the_lowest_three_branches_in_100_nm_grains": 65, "lattice_thermal_diffusivity_mm2_per_s": 0.63, "isochoric_heat_capacity_MJ_per_m3_K": 2.73, "heat_carriers": {"median_free_path_nm": 20, "median_speed_km_per_s": 2.5, "median_lifetime_ps": 7.5, "percent_of_heat_capacity_that_carries_half_the_heat": 0.37}, "frequency_below_which_heat_is_carried_cm-1": {"50%": 40, "90%": 211}, "percent_of_heat_by_frequency_cm-1": {"0 to 50": 69, "50 to 100": 15, "100 to 150": 3, "150 to 200": 2, "200 to 250": 2, "250 to 300": 1, "300 to 350": 2, "350 to 400": 1, "400 to 450": 0, "over 450": 5}, "percent_of_heat_by_branch": {"1": 29, "2": 26, "3": 17, "4": 5, "5": 5, "6": 0, "7 to 96": 18}, "modes_that_carry_the_most_heat": [{"branch": 3, "at": "q = (1/9, 0, 0)", "equivalent_wavevectors": 2, "frequency_cm-1": 36, "speed_km_per_s": 4.5, "lifetime_ps": 20, "percent_of_heat": 7.5}, {"branch": 2, "at": "q = (1/9, 0, −1/5)", "equivalent_wavevectors": 2, "frequency_cm-1": 25, "speed_km_per_s": 2.5, "lifetime_ps": 37, "percent_of_heat": 5.3}, {"branch": 1, "at": "q = (0, 1/3, 0)", "equivalent_wavevectors": 2, "frequency_cm-1": 21, "speed_km_per_s": 2.0, "lifetime_ps": 40, "percent_of_heat": 4.7}, {"branch": 3, "at": "q = (0, 0, 1/5)", "equivalent_wavevectors": 2, "frequency_cm-1": 43, "speed_km_per_s": 4.3, "lifetime_ps": 9.2, "percent_of_heat": 3.8}, {"branch": 1, "at": "q = (1/9, 1/3, 0)", "equivalent_wavevectors": 4, "frequency_cm-1": 31, "speed_km_per_s": 2.7, "lifetime_ps": 11, "percent_of_heat": 3.3}, {"branch": 1, "at": "q = (1/9, 0, −1/5)", "equivalent_wavevectors": 2, "frequency_cm-1": 23, "speed_km_per_s": 2.4, "lifetime_ps": 26, "percent_of_heat": 3.3}, {"branch": 2, "at": "q = (1/9, 1/3, 0)", "equivalent_wavevectors": 4, "frequency_cm-1": 36, "speed_km_per_s": 2.7, "lifetime_ps": 9.8, "percent_of_heat": 3.0}, {"branch": 1, "at": "q = (0, 1/3, 1/5)", "equivalent_wavevectors": 4, "frequency_cm-1": 36, "speed_km_per_s": 2.4, "lifetime_ps": 12, "percent_of_heat": 2.9}], "heat_capacity_weighted_anharmonic_linewidth_percent_of_frequency": 6.4, "cubic_forces_at_classical_thermal_displacements_percent_of_harmonic": 20, "four_phonon_percent_of_heat_carrying_phonons_scattering": 13, "tunnelling_percent_of_conductivity": 35}, "ground_state": {"method": "r²SCAN", "program": "dft", "energy_above_hull_meV_per_atom": 0, "magnetic_order": "none"}, "notes_on_the_results": {"notes": ["The direction of the lowest principal value lies along b.", "The conductivity would be 11% higher without four-phonon scattering, and unchanged in the relaxation-time approximation.", "Our own correction for the longest sound waves, which phono3py's mesh samples poorly, gives 14% of the conductivity.", "The grains' walls are taken to scatter every phonon. The conductivity in grains includes 0.59 W/(m K) of tunnelling, which was calculated again with the walls' scattering added to the modes' widths. The values by axis within one grain include tunnelling.", "Tunnelling isn't calculated again for the mean values without four-phonon scattering and with one isotope of each element, but is held at 0.59 W/(m K).", "By the fitted force constants, the lowest optical mode at Γ is 43 cm⁻¹, with 71% of its kinetic energy on Bi and 14% on O; and the lowest mode of the waves that double the cell, at q = (0, 1/2, 0), is 30 cm⁻¹, with 62% of its kinetic energy on Bi, 19% on O and 12% on V. Under 40 cm⁻¹ the fit can be off by tens of cm⁻¹, and can hide a weak instability. A mode can be low because its atoms are heavy, so these shares needn't show which atom is held most loosely.", "At 600 K its phonons are strongly damped. Heat then also shifts their frequencies, which is left out, and can change the value by a third or more.", "A separate calculation of its harmonic spectrum, by frozen waves, found no imaginary mode at its own wavevectors.", "The remaining notes are on the crystal's structure and ground state.", "Learned potentials relaxed some other structures of this formula and put them higher, and DFT didn't calculate them, so one may still be lower.", "The ground state's band edges weren't searched for again with spin–orbit coupling, so its gap with that may be too wide.", "Without spin–orbit coupling, a wide gap in r²SCAN of an oxide of Bi is typically within about 10% of the measured edge of absorption."]}, "run_times": {"this_property": ["Drawing of randomly displaced supercells: 4 s on 4 vCPUs (AMD EPYC).", "r²SCAN single point, 74 runs: from 9 s (96 atoms, 2 k-points) to 64 s (160 atoms, 6 k-points) on 16 vCPUs (AMD EPYC), summing to 32 min.", "r²SCAN DFPT permittivity and Born charges with their ground state (32 atoms, 24 k-points, further k-points of its own for the field's response): 29 s on 16 vCPUs (AMD EPYC).", "phono3py and FourPhonon, phonon Boltzmann transport with three-phonon scattering and randomly sampled four-phonon processes, after a fit of force constants to given forces (32 atoms, 135 three-phonon q-points): 14 min on 16 vCPUs (AMD EPYC).", "Together these used 12 vCPU-hours."]}}